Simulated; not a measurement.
{"reaction": "GaMe2(NHEt) → GaMe2 + NHEt", "what": "Loss of NHEt from (ethylamido)dimethylgallium as a radical, in the gas", "ligands": {"Me": "methyl", "NHEt": "ethylamido"}, "about": "Each species is calculated as one uncharged molecule in vacuum, in its lowest form found, whatever its form in a real solid, liquid or vapour. Molecules are chosen to fill series, and some have never been made.", "series": ["Loss of NHEt from MMe2(NHEt) as a radical, in the gas", "Loss of X from GaMe2X as a radical, in the gas"], "method": {"program": "The DFT code, in Gaussian basis sets, with all electrons and scalar relativity (X2C).", "structures": "Shapes, conformers and spins were searched with the learned potential OrbMol-v2. The lowest few of each spin were then relaxed in PBE0-D3(BJ), which also gave the harmonic vibrations. That used x2c-TZVPPall on C and H, and the energies' basis on other atoms.", "energies": "Single points on those structures, each with a search for lower electronic states, in x2c-TZVPPall (quadruple zeta from K on) with added diffuse functions, and with no counterpoise correction. Open shells are unrestricted, and so is a singlet where that lowers it. Each species has the spin that is lowest in ωB97M-V, which is the main method. ωB97M(2) is a double hybrid.", "CCSD(T)": "On restricted Hartree–Fock orbitals, in x2c-TZVPPall, plus MP2's change on going to x2c-QZVPPall with added diffuse functions. Hf to Hg instead have cc-pwCVTZ-PP and cc-pwCVQZ-PP, with core potentials. The valence is correlated, with any shells just under it, and the rest is frozen. It isn't extrapolated to a complete basis.", "thermal_terms": "An ideal gas at 1 bar, of rigid rotors with PBE0-D3(BJ)'s unscaled harmonic vibrations. The entropy of modes under about 100 cm⁻¹ is damped by Grimme's formula. Only one conformer counts, so entropies and free energies of floppy molecules are rough. All the methods share these terms, and the spin–orbit shift.", "charges_and_bond_orders": "Intrinsic charges and spin populations come from the DFT code's own form of intrinsic atomic orbitals, and bond orders are Wiberg–Mayer indices in similar orbitals.", "spin_orbit_coupling": "Only degenerate radicals' first-order lowering is counted, from their PBE0 orbitals, or for a free atom from the DFT code's built-in PBE atom."}, "check_against_measurements": "This reaction counts as unchecked, as the check had too few cases like it. On 36 measured main-group bond enthalpies (nearly all to H, halogens or alkyls, and none of them to Ga or In), ωB97M-V is off by a mean of 10 kJ/mol (3.1%), and passes the marks that were set beforehand.", "check_of_the_search": "Of 139 random reactions that were searched again, with 2.5 times the effort and other random starts, 0 of 263 species and 2 of 32 saddles came out over 4 kJ/mol lower. The largest fall in a barrier was 41 kJ/mol (13%). The reaction enthalpies moved by a mean of 0.1 kJ/mol (0.04%). That leaves out 1 whose repeat hadn't ended.", "products_less_reactants": {"enthalpy_at_298_K_kJ_per_mol": {"ωB97M-V": 358.7, "PBE0-D3(BJ)": 346.4, "r²SCAN-D4": 338.1, "ωB97M(2)": 369.4, "CCSD(T)": 371.3}, "agreement": "The 5 values agree on its sign. They span 33 kJ/mol, or 9% of ωB97M-V's.", "its_parts_kJ_per_mol": {"ωB97M-V electronic energy": 374.0, "spin–orbit shift": 0.0, "PBE0-D3(BJ) zero-point energy": -17.2, "heating to 298 K": 1.9}, "PBE0-D3(BJ)_entropy_at_298_K_J_per_mol_K": 174, "ωB97M-V_Gibbs_energy_at_1_bar_kJ_per_mol": {"298 K": 307, "500 K": 270, "700 K": 233}, "D3(BJ)_dispersion's_part_of_PBE0's_value_kJ_per_mol": 8.6}, "the_broken_bond_in_PBE0-D3(BJ)": {"ligand": "NHEt", "distances_Å": {"Ga–N": 1.818}, "bond_order": 1.03, "relaxed_force_constant_N_per_m": 355, "ligand's_intrinsic_charge_e": -0.31, "ligand's_Bader_charge_e": -0.56, "electronic_energy_to_part_the_unrelaxed_fragments_kJ_per_mol": 372, "their_relaxation_afterwards_kJ_per_mol": {"the rest": -4, "the ligand": -8}}, "ceilings_on_the_rate": {"method": "A rough ceiling, as no path was searched: the equilibrium constant, times the rate at which the two products would rejoin if every collision of hard spheres 5 Å across did so, and at most kT/h. A barrier to rejoining, a change of spin or the need to line up makes the real rate lower, perhaps by powers of ten. It's the forward rate alone, in the high-pressure limit, so a small molecule at a reactor's pressure can be far slower, and a surface far faster. The rates aren't checked against measurements, and an error of 10 kJ/mol changes one 8-fold at 300 °C. The methods share their entropies, whose error can be tenfold too, and isn't in the spread.", "200 °C": {"log10_of_the_rate_per_s": {"ωB97M-V": -20.5, "PBE0-D3(BJ)": -19.1, "r²SCAN-D4": -18.2, "ωB97M(2)": -21.7, "CCSD(T)": -21.9}, "spread_across_methods_in_powers_of_ten": 3.7, "in_ωB97M-V": {"set_by": "the products' parting", "ΔH_kJ_per_mol": 358, "log10_of_the_prefactor_of_exp(−ΔH/RT)_per_s": 19.0}}, "300 °C": {"log10_of_the_rate_per_s": {"ωB97M-V": -13.6, "PBE0-D3(BJ)": -12.4, "r²SCAN-D4": -11.7, "ωB97M(2)": -14.5, "CCSD(T)": -14.7}, "spread_across_methods_in_powers_of_ten": 3.0, "in_ωB97M-V": {"set_by": "the products' parting", "ΔH_kJ_per_mol": 357, "log10_of_the_prefactor_of_exp(−ΔH/RT)_per_s": 19.0}}, "400 °C": {"log10_of_the_rate_per_s": {"ωB97M-V": -8.7, "PBE0-D3(BJ)": -7.7, "r²SCAN-D4": -7.1, "ωB97M(2)": -9.5, "CCSD(T)": -9.7}, "spread_across_methods_in_powers_of_ten": 2.6, "in_ωB97M-V": {"set_by": "the products' parting", "ΔH_kJ_per_mol": 356, "log10_of_the_prefactor_of_exp(−ΔH/RT)_per_s": 18.9}}}, "species": [{"species": "GaMe2(NHEt)", "name": "(ethylamido)dimethylgallium", "formula": "C4H12GaN", "spin": "singlet", "starts_relaxed": {"by the learned potential": 32, "by DFT, until clearly higher": 2}, "in_PBE0-D3(BJ)": {"bonds_to_the_centre": [{"ligand": "Me", "count": 2, "distances_Å": {"Ga–C": 1.954}, "bond_order": 0.89, "relaxed_force_constant_N_per_m": 237, "ligand's_intrinsic_charge_e": -0.3}, {"ligand": "NHEt", "count": 1, "distances_Å": {"Ga–N": 1.818}, "bond_order": 1.03, "relaxed_force_constant_N_per_m": 355, "ligand's_intrinsic_charge_e": -0.31}], "angles_degrees": {"C–Ga–C": [128], "C–Ga–N": [116, 117]}, "centre's_charge_e": {"intrinsic": 0.91, "Bader": 1.41}, "dipole_moment_D": 0.15, "highest_filled_level_eV": -6.4, "orbital_gap_eV": 6.06, "zero_point_energy_kJ_per_mol": 404.5, "entropy_at_298_K_J_per_mol_K": 424, "strongest_harmonic_infrared_bands_[cm⁻¹,km/mol]": [[480, 78], [772, 62], [1169, 107], [2995, 70], [3115, 78]], "atoms_Å": "Ga 0.000 0.000 0.000; C 1.134 -0.732 1.413; H 1.945 -0.040 1.650; H 0.558 -0.881 2.328; H 1.572 -1.687 1.122; C -1.059 1.644 0.054; H -0.666 2.373 -0.658; H -1.049 2.098 1.045; H -2.096 1.444 -0.223; C -2.022 -1.603 -2.939; C -0.871 -0.633 -2.722; N -0.073 -0.935 -1.558; H -2.695 -1.596 -2.079; H -1.651 -2.623 -3.064; H -2.597 -1.343 -3.832; H -0.247 -0.610 -3.625; H -1.271 0.379 -2.611; H 0.421 -1.811 -1.636"}}, {"species": "GaMe2", "name": "dimethylgallium", "formula": "C2H6Ga", "spin": "doublet", "⟨S²⟩_in_ωB97M-V": 0.752, "starts_relaxed": {"by the learned potential": 16, "by DFT, until clearly higher": 1}, "in_PBE0-D3(BJ)": {"bonds_to_the_centre": [{"ligand": "Me", "count": 2, "distances_Å": {"Ga–C": 1.987}, "bond_order": 0.91, "relaxed_force_constant_N_per_m": 194, "ligand's_intrinsic_charge_e": -0.29}], "angles_degrees": {"C–Ga–C": [119]}, "centre's_charge_e": {"intrinsic": 0.59, "Bader": 0.81}, "centre's_intrinsic_spin_population": 0.76, "dipole_moment_D": 0.6, "highest_filled_level_eV": -4.92, "orbital_gap_eV": 3.0, "zero_point_energy_kJ_per_mol": 183.1, "entropy_at_298_K_J_per_mol_K": 323, "strongest_harmonic_infrared_bands_[cm⁻¹,km/mol]": [[501, 15], [542, 47], [774, 46], [3034, 21], [3117, 23]], "atoms_Å": "Ga 0.000 0.000 0.000; C -1.288 1.513 0.033; H -2.284 1.221 0.361; H -0.901 2.288 0.702; H -1.352 1.936 -0.973; C 1.880 0.365 -0.533; H 2.501 -0.528 -0.547; H 2.306 1.087 0.170; H 1.880 0.819 -1.527"}}, {"species": "NHEt", "name": "ethylaminyl radical", "formula": "C2H6N", "smiles": "CC[NH]", "spin": "doublet", "⟨S²⟩_in_ωB97M-V": 0.754}], "run_times": ["search over shapes, conformers and spins, with the learned potential OrbMol-v2, 3 runs (9 to 18 atoms): 15 to 74 s each on 4 vCPUs (AMD EPYC, Intel Xeon).", "PBE0-D3(BJ) relaxations and vibrations, in the DFT code (18 atoms): 125 s on 8 vCPUs (AMD EPYC).", "single points in four functionals, with PBE0's charges and bond orders, in the DFT code (18 atoms): 95 s on 8 vCPUs (AMD EPYC).", "PBE0-D3(BJ) relaxations and vibrations, in the DFT code, 2 runs (9 atoms): 27 to 87 s each on 4 vCPUs (AMD EPYC).", "single points in four functionals, with PBE0's charges and bond orders, in the DFT code, 2 runs (9 atoms): 35 to 61 s each on 4 vCPUs (AMD EPYC).", "CCSD(T) in a triple-zeta basis, and MP2 in a quadruple-zeta one, in the DFT code (18 atoms): 204 s on 16 vCPUs (AMD EPYC).", "CCSD(T) in a triple-zeta basis, and MP2 in a quadruple-zeta one, in the DFT code, 2 runs (9 atoms): 42 to 43 s each on 8 vCPUs (AMD EPYC).", "PBE0-D3(BJ) single points of the two unrelaxed fragments, in the DFT code (9 atoms): 13 s on 4 vCPUs (AMD EPYC)."]}